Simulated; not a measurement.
{"formula": "C7H7NO6Sr", "space_group": "P-1", "property": "spin–orbit splittings at the band edges", "method": {"name": "r²SCAN with spin–orbit coupling", "program": "dft", "known_error": "In our tests on 11 semiconductors with no atom heavier than tellurium, r²SCAN's split-off energies were typically 5% under the measured ones (in Carrier and Wei, arXiv:cond-mat/0403409), while its gaps are usually too narrow, and its spin splittings have had only one test against measurement (Sakano et al., arXiv:1205.3005)."}, "notes": ["The bands, and so the gap, were made self-consistent with spin–orbit coupling, with no atom moved.", "The crystal has an inversion, which with time reversal keeps every level twofold, so no band's spins are split.", "Coordinates of k are in the reciprocal axes of the conventional cell.", "The remaining notes are on the crystal's structure and ground state.", "The gap in r²SCAN+rVV10 is typically 20 to 30% too narrow, by our tests."], "structure": {"cell": {"a": 7.656, "b": 7.966, "c": 8.036, "alpha": 88.43, "beta": 71.37, "gamma": 72.68}, "sites": [["Sr", "2i", 0.1929, 0.151, 0.369], ["C", "2i", 0.1304, 0.872, 0.1738], ["C", "2i", 0.1762, 0.6948, 0.0844], ["C", "2i", 0.1825, 0.6757, 0.9114], ["C", "2i", 0.2108, 0.4854, 0.6554], ["C", "2i", 0.211, 0.5436, 0.1752], ["C", "2i", 0.2239, 0.5077, 0.8353], ["C", "2i", 0.2608, 0.3639, 0.9358], ["O", "2i", 0.0275, 0.9023, 0.3335], ["O", "2i", 0.1325, 0.6229, 0.5915], ["O", "2i", 0.201, 0.9846, 0.0864], ["O", "2i", 0.2743, 0.3331, 0.5788], ["O", "2i", 0.3518, 0.8509, 0.4703], ["O", "2i", 0.4445, 0.9351, 0.7574], ["N", "2i", 0.2533, 0.3809, 0.1033], ["H", "2i", 0.1478, 0.7902, 0.8385], ["H", "2i", 0.2021, 0.5553, 0.3124], ["H", "2i", 0.2924, 0.2313, 0.8803], ["H", "2i", 0.2794, 0.7664, 0.5071], ["H", "2i", 0.3558, 0.9411, 0.8785], ["H", "2i", 0.3782, 0.9192, 0.6766], ["H", "2i", 0.4899, 0.7836, 0.4284]], "relaxed_in": "r²SCAN+rVV10", "starting_structure": "a measured one from the Crystallography Open Database"}, "values": {"r²SCAN_gap_without_the_coupling_eV": 3.68, "r²SCAN_gap_with_the_coupling_eV": 3.68, "valence_top_at": "near k = (0.25, 0.08, 0.42)", "conduction_bottom_at": "zone-boundary point k = (0, 0.5, −0.5)", "valence_spin_splitting_meV": 0, "valence_spin_splitting_coefficient_α_eV_Å": 0, "conduction_spin_splitting_meV": 0, "conduction_spin_splitting_coefficient_α_eV_Å": 0}, "ground_state": {"method": "r²SCAN+rVV10", "program": "dft", "energy_above_hull_meV_per_atom": 145, "magnetic_order": "none"}, "notes_on_the_results": {"notes": ["Without the coupling, neither edge is a threefold level that lies clear of the other bands, so no split-off energy is given."]}, "run_times": {"this_property": ["r²SCAN single point, 2 runs (44 atoms): 8 s (3×3×3 k-mesh) and 19 s (96 k-points) on 16 vCPUs (AMD EPYC).", "r²SCAN single point with band energies, 3 runs (44 atoms, 3×3×3 k-mesh): from 11 s (bands at 15 k-points) to 22 s (bands at 124 k-points) on 16 vCPUs (AMD EPYC), summing to 50 s.", "r²SCAN+SOC single point with band energies (44 atoms, 3×3×3 k-mesh, with a search for the band edges over many further k-points): 24 s on 16 vCPUs (AMD EPYC).", "Together these used 27 vCPU-minutes."]}}